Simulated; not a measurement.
{"formula": "Bi2WO6", "space_group": "Pca2_1", "property": "point defect", "of": {"defect": "Nb on W's site"}, "method": {"name": "HSE06 supercell at one k-point, with the atoms held where r²SCAN left them after a search in PBEsol, and corrected for its size", "program": "VASP 6.6.1, with our DFT code for the band gap and the permittivities, and pydefect 0.10.1 for the correction", "known_error": "Only two deep acceptors' levels were checked, which were 0.06 and 0.13 eV deeper than measured."}, "notes": ["Charges from +3 to −1 were calculated, in a supercell of 144 atoms whose images lie 11.0 Å apart. There, at one mean-value k-point, away from Γ, VASP relaxed 14 defect structures with PBEsol, and then, with r²SCAN, the best at each charge that the defect held. A relaxation stops, often at its first step in the second functional, once it is predicted to gain under 4 meV more in the first or 8 meV in the second, and that gain is counted. One that runs out of steps may have up to 50 meV left. The size correction (after Kumagai and Oba) uses a static permittivity of 34 to 49 by axis.", "Where Nb has a partly filled d or f shell, its levels are less sure, since its structures and spins come from semilocal functionals, and a hybrid too can misplace such a shell.", "This Nb has no valence electron left to give once the defect's charge is −1, so at +1 the further holes are on the host's atoms. Only the nearest neighbours are listed, so longer bonds may be left out.", "In such a compound of Bi and W, HSE06's gap may be too wide as well as too narrow, and the levels' depths err with it."], "caution": "Some of these results are doubtful; see the notes after them.", "structure": {"cell": {"a": 5.48, "b": 16.569, "c": 5.5}, "sites": [["Bi", "4a", 0.0228, 0.0768, 0], ["Bi", "4a", 0.0242, 0.5768, 0.4917], ["W", "4a", -0.0042, 0.7503, 0.0297], ["O", "4a", 0.0701, 0.1422, 0.6092], ["O", "4a", 0.0755, 0.643, 0.0977], ["O", "4a", 0.2149, 0.7694, 0.7952], ["O", "4a", 0.2283, 0.2688, 0.8498], ["O", "4a", 0.2356, 1.0003, 0.2863], ["O", "4a", 0.2352, 0.5005, 0.7766]], "relaxed_in": "r²SCAN", "starting_structure": "a measured one from the Crystallography Open Database"}, "values": {"host_band_gap_eV": 3.35, "stable_charges": null, "transition_levels": [{"charges": "+1/-1", "above_valence_band_eV": null, "below_conduction_band_eV": null}]}, "ground_state": {"method": "r²SCAN", "program": "our DFT code", "energy_above_hull_meV_per_atom": 0, "magnetic_order": "none"}, "notes_on_the_results": {"notes": ["VASP then ran HSE06 on two of the defect's structures and on the perfect cell, with the atoms held. Those are the states that were stable in r²SCAN or might become so, with any other spin that lay lowest in PBEsol but that neither of the two could hold, and the hybrid hasn't tested any other charge. The valence-band top is the perfect cell's highest level, moved by r²SCAN's step from its k-point to the true top, and the gap of 3.4 eV is HSE06's by our DFT code. These values leave out spin–orbit coupling, which narrows the ground state's gap by 0.03 eV.", "As the Fermi level rises through the gap, the defect's charge seems to go from +1 to −1. (+1/−1) isn't settled: at a charge of 0, the search for a trapped hole found only one that has at most a quarter of its orbital on any one atom, and whose depth this method can't give. Such a carrier can still be a small polaron that one atom shares with its neighbours. By r²SCAN or r²SCAN+rVV10, with the self-interaction taken out, most that we examined had over two thirds of their orbital on seven atoms. Whatever that state's energy, the charges +1 and −1 cross 0.31 eV above the valence-band top and 3.04 eV below the conduction-band bottom, so the acceptor level is at least that deep. The charge of +1 may not be stable at all, since the state at a charge of 0 may lie lower.", "Counting from the valence-band top, the study from r²SCAN's energies, in the same gap, has (+1/−1) unsettled at 0.21 eV.", "At a charge of −1, it has 6 O at 1.87 to 2.25 Å, where W had 6 O at 1.79 to 2.18 Å. At a charge of +1, it has 6 O at 1.92 to 2.05 Å, where W had 6 O at 1.79 to 2.18 Å, and lies 0.3 Å off the site, and 2 O atoms have moved 0.8 to 0.9 Å off their sites, and two O have formed a bond of 1.50 Å.", "At a charge of +1, HSE06 leaves a force of 0.7 eV/Å, net of any in the perfect cell, on an atom, so that state might gain up to some tenths of an eV by relaxing.", "The remaining notes are on the crystal's structure and ground state.", "Without spin–orbit coupling, a wide gap in r²SCAN of an oxide of Bi is typically within about 10% of the measured edge of absorption."]}, "run_times": {"this_property": ["Our DFT code, r²SCAN single point (36 atoms, 18 k-points): 54 s on 4 vCPUs (Intel Xeon Platinum 8488C).", "Our DFT code, HSE06 single point with band energies (36 atoms, 18 k-points, bands at 1 k-point): 3.6 min on 16 vCPUs (AMD EPYC).", "Our DFT code, r²SCAN single point with band energies (36 atoms, 36 k-points, bands at 4 k-points): 41 s on 4 vCPUs (AMD EPYC).", "Our DFT code, r²SCAN DFPT Γ-point phonons, permittivity and Born charges with their ground state (36 atoms, 32 k-points, further k-points of its own for the field's response): 10 s on one H100 GPU.", "pydefect, finite-size charge corrections, 24 runs: 2 to 6 s each on 4 vCPUs, summing to 66 s.", "Its runs, timed or not, include those on the perfect crystal, and the semilocal search for the defect's structures."]}}